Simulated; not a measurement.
{"formula": "Ba2MgWO6", "space_group": "Fm-3m", "property": "Seebeck coefficient against doping and temperature", "of": {"carriers": "electrons"}, "method": {"name": "Boltzmann equation at a constant relaxation time, on HSE06's bands with spin–orbit coupling, as our own script fitted them to its levels and r²SCAN's", "program": "The DFT code and BoltzTraP2 26.3.1"}, "notes": ["BoltzTraP2 interpolated the bands from 59 k-points that symmetry leaves distinct, and misses further points near the edges by about 1 meV.", "Each mass is that of one parabolic band with as many electrons and the same conductivity or Seebeck coefficient.", "While one sign of carrier conducts, the coefficient depends on how the relaxation time changes with energy, and not on its length. The second set of values has scattering in proportion to the density of states, which in doped crystals missed measurements by more, nearly always falling short, and sometimes had the wrong sign.", "Doping only moves the Fermi level in the static crystal's bands, which is crude at 10²¹ per cm³. Phonon drag and polarons are left out, and whether the crystal can be so doped or so heated isn't calculated.", "The remaining notes are on the crystal's structure and ground state.", "In a wide-gap oxide of Ti, V, Nb, Ta, Mo or W, the gap in r²SCAN is typically 0 to 15% below the measured edge of absorption, by our tests."], "caution": "Some of these results are doubtful; see the notes after them.", "values": {"net_doping_per_cm3": [1e+18, 1e+19, 1e+20, 1e+21], "seebeck_coefficient_microvolt_per_K": {"300 K": [-635, -437, -244, -90], "600 K": [-728, -530, -333, -152], "900 K": [-774, -576, -378, -186]}, "seebeck_coefficient_with_scattering_by_density_of_states_microvolt_per_K": {"300 K": [-580, -383, -194, -46], "600 K": [-667, -469, -273, -95], "900 K": [-717, -519, -322, -133]}, "conductivity_over_relaxation_time_1e18_per_ohm_m_s": {"300 K": [0.023, 0.23, 2.3, 21], "600 K": [0.021, 0.21, 2.1, 19], "900 K": [0.017, 0.17, 1.7, 16]}, "fermi_level_above_the_conduction_band_bottom_eV": {"300 K": [-0.13, -0.07, 0.0, 0.11], "600 K": [-0.31, -0.19, -0.07, 0.08], "900 K": [-0.52, -0.34, -0.16, 0.04]}, "conductivity_mass_in_electron_masses": {"300 K": [1.2, 1.2, 1.2, 1.3], "600 K": [1.4, 1.4, 1.4, 1.5], "900 K": [1.6, 1.6, 1.6, 1.8]}, "seebeck_mass_in_electron_masses": {"300 K": [3.0, 3.0, 3.0, 3.2], "600 K": [3.1, 3.1, 3.1, 3.1], "900 K": [2.9, 2.9, 2.9, 2.8]}, "highest_power_factor_over_relaxation_time_1e10_W_per_m_K2_s": {"300 K": 18, "600 K": 43, "900 K": 55}, "doping_at_that_power_factor_per_cm3": {"300 K": 5e+20, "600 K": 9e+20, "900 K": 1e+21}, "seebeck_coefficient_at_that_power_factor_microvolt_per_K": {"300 K": -130, "600 K": -157, "900 K": -186}, "gap_of_these_bands_eV": 4.32}, "structure": {"cell": {"a": 8.113}, "sites": [["Ba", "8c", 0.25, 0.25, 0.25], ["Mg", "4a", 0, 0, 0], ["W", "4b", 0.5, 0.5, 0.5], ["O", "24e", 0.262, 0, 0]], "relaxed_in": "r²SCAN", "starting_structure": "a measured one from the Crystallography Open Database"}, "ground_state": {"method": "r²SCAN", "program": "dft", "energy_above_hull_meV_per_atom": 0, "magnetic_order": "none"}, "notes_on_the_results": {"notes": ["The bands are r²SCAN's, corrected by a fit to HSE06's own levels at 52 k-points. Near the edges the fit misses a point that is left out of it by about 2 meV, on average.", "The bands have a gap of 4.32 eV, against a gap of 3.30 eV in r²SCAN with spin–orbit coupling.", "Within 0.3 eV of their bottom, the conduction bands have minima at X (3 valleys) and at Γ (one valley, 0.21 eV higher). Valleys with a barrier of under 15 meV between them count as one.", "The highest power factor is sought among the dopings of 10¹⁷ to 10²¹ per cm³ that give the coefficient the carriers' own sign, and leave the Fermi level within 0.5 eV of the gap. At 900 K it is still rising at one of those limits."], "on_the_method": {"known_error": "In our only tests with gaps over 1 eV in r²SCAN, on three oxides and TiCoSb, whose gaps reach 2.2 eV, it fell short of all 14 measured coefficients, typically by a third."}}, "run_times": {"this_property": ["r²SCAN+SOC single point with band energies, 2 runs (10 atoms, 4×4×4 k-mesh): 14 s (bands at 4 k-points) and 22 s (bands at 20 k-points) on 4 vCPUs (AMD EPYC).", "r²SCAN+SOC single point with band energies (10 atoms, 4×4×4 k-mesh, bands at 67 k-points): 14 s on 16 vCPUs (AMD EPYC).", "Gaussian-process model of a hybrid's correction to the bands, 3 runs: 1 to 2 s each on 4 vCPUs (AMD EPYC), summing to 5 s.", "HSE06+SOC single point with band energies, 2 runs (10 atoms, 3×3×3 k-mesh, light settings): 57 s (bands at 20 k-points) and 88 s (bands at 28 k-points) on 16 vCPUs (AMD EPYC).", "BoltzTraP2, band interpolation and Boltzmann transport (10 atoms, 10 bands, 59 irreducible k-points): 6 s on 4 vCPUs (AMD EPYC).", "BoltzTraP2, band interpolation and search for valleys (10 atoms, 10 bands, 59 irreducible k-points): 3 s on 4 vCPUs (AMD EPYC).", "Together these used 46 vCPU-minutes."]}}